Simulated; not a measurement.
{"formula": "La2Sc2Ga2O", "space_group": "I4/mmm", "property": "optical response and colour of a metal", "method": {"name": "r²SCAN", "program": "dft", "known_error": "In our tests on 21 metals, its reflectance near 633 nm missed the measured one by 4 percentage points in the median, but by 19 to 28 in copper, TiN and AuAl₂, and in an earlier test by 38 in VN."}, "notes": ["The spectrum is that of independent particles, without local fields or spin–orbit coupling. The free electrons' damping isn't calculated, but taken as 0.1 eV. The transitions between bands are smeared by 0.1 eV, and their lifetimes, which would smooth peaks and dips, are left out.", "A reflectance is a flat surface's at normal incidence, and the colour is that of its mirror reflection in daylight. They and ε are means over polarisations. The film is free-standing and has that mean ε, and the sunlight is AM1.5G. The sphere is far smaller than the wavelength, and a value for a range is a mean over photon energy.", "r²SCAN misplaces the f levels of La, so the transitions from or to them are unreliable.", "The lowest plasmon is taken as the first energy at which ε₁ rises through zero with an ε₂ under 2, or under 5 if that zero is sharp. The strongest peak of energy loss can lie far higher. Over 8 eV ε₁ often grazes zero, so the plasmon can be many eV wide, and another zero could have counted. Its energy hasn't been tested against measurement."], "structure": {"cell": {"a": 4.393, "c": 16.34}, "sites": [["La", "4e", 0, 0, 0.1671], ["Sc", "4c", 0, 0.5, 0], ["Ga", "4e", 0, 0, 0.3788], ["O", "2a", 0, 0, 0]], "relaxed_in": "r²SCAN", "starting_structure": "a calculated one from the Alexandria database"}, "values": {"unscreened_plasma_energy_of_free_electrons_eV": 1.59, "least_unscreened_plasma_energy_over_polarisations_eV": 1.53, "polarisation_of_plasmon_and_onset": "none, as they are those of the mean ε", "lowest_plasmon_eV": 12.63, "interband_onset_eV": null, "reflectance_percent": {"450 nm": 43, "550 nm": 46, "633 nm": 48, "650 nm": 48}, "permittivity_at_633_nm": {"ε1": 2.0, "ε2": 15}, "interband_ε2": {"0.5 eV": 20, "0.75 eV": 38, "1 eV": 39, "1.25 eV": 31, "1.5 eV": 20, "2 eV": 15, "3 eV": 11, "5 eV": 8.5}, "colour_CIELAB": {"L*": 74, "a*": 1, "b*": 3, "C*": 3}, "sunlight_absorbed_by_an_opaque_piece_percent": 49, "daylight_through_a_10_nm_film_percent": 32, "width_of_hyperbolic_range_eV": 0.0, "absorption_of_a_small_sphere_in_water_um2_per_um3": {"400 to 700 nm": 19, "700 to 1350 nm": 6.0}, "mean_interband_ε2_from_800_to_2500_nm": 31}, "ground_state": {"method": "r²SCAN", "program": "dft", "energy_above_hull_meV_per_atom": 0, "magnetic_order": "none"}, "notes_on_the_results": {"notes": ["The free electrons' plasma energy is 1.59 eV (1.5 across c and 1.7 along c). The mean ε₁ first rises through zero at 0.22 eV, but with an ε₂ of 50 that is too damped to count as a plasmon. The lowest zero that is sharp, or has little loss, is the plasmon at 12.63 eV. By axis, the lowest plasmons are: none under 8 eV (a zero at 0.20 eV is too damped) across c and 4.04 eV (a zero at 0.40 eV is too damped) along c.", "Up to 8 eV, the mean ε₂ of the transitions between bands has local peaks of 38 at 0.9 eV, 8.5 at 5.0 eV and 3.7 at 7.5 eV. It is already over 1 at 0.3 eV, the lowest energy that is looked at, so no onset is given. A clear window, in which it stays under 1 just above the plasmon, is looked for only where the plasmon lies under 5 eV.", "At 633 nm, by axis, ε is −0.19 + 15i across c and 6.3 + 15i along c. Depending on the polarisation, it reflects 49% across c and 44% along c, a contrast of 6 points by the unrounded values.", "Between 0.5 and 5 eV, a small sphere of it in water absorbs with its most prominent peak at 3.84 eV, where its cross-section for each volume is 63 μm² per μm³ and ε is −2.0 + 5.8i for the polarisation that absorbs most. The sphere's plasmon needs ε₁ near −3.5 and a small ε₂.", "From 1.30 eV to 2.79 eV, ε₁ is negative for one polarisation and positive for another, and that is the widest of several such stretches. But to count as hyperbolic it has to be larger in size than ε₂ in both, and no such range is 0.05 eV wide. Within that stretch it comes nearest at 1.52 eV, where ε is −8.4 + 23i across c and 6.7 + 11i along c."]}, "run_times": {"this_property": ["r²SCAN single point with independent-particle optics (7 atoms, 400 k-points, 79 empty bands): 27 min on 4 vCPUs (AMD EPYC)."]}}